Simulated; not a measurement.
{"formula": "SrMgZnF6", "space_group": "P-31c", "property": "lattice thermal conductivity", "of": {"temperature_K": 600}, "method": {"name": "the phonons' Boltzmann equation with three-phonon, four-phonon and isotope scattering, and wave-like tunnelling between branches, on forces from r²SCAN", "program": "The DFT code, phono3py 4.13 and FourPhonon 1.3, with our own scripts for the force constants", "known_error": "In our tests near 300 K, some in PBEsol, crystals that were too anharmonic for this method or had imaginary modes came out at 0.3 to 4 times the measured value."}, "notes": ["Mg and Zn are ordered here on sites with like surroundings, over which a real sample may mix them at random. The conductivity is the ordered model's. Scattering by disorder is left out, so the disordered alloy's may be several times lower, above all where it mixes unlike masses.", "Wavevectors q are in the reciprocal axes of the conventional cell.", "The remaining notes are on the crystal's structure and ground state.", "The gap of a halide in r²SCAN is typically 25 to 35% too narrow, by our tests."], "caution": "Some of these results are doubtful; see the notes after them.", "values": {"conductivity_W_per_m_K": null}, "structure": {"cell": {"a": 5.268, "c": 10.397}, "sites": [["Sr", "2b", 0, 0, 0], ["Mg", "2c", "1/3", "2/3", 0.25], ["Zn", "2d", "2/3", "1/3", 0.25], ["F", "12i", 0.0065, 0.3696, 0.1439]], "relaxed_in": "r²SCAN", "starting_structure": "a calculated one from the Alexandria database"}, "ground_state": {"method": "r²SCAN", "program": "dft", "energy_above_hull_meV_per_atom": 17, "magnetic_order": "none"}, "notes_on_the_results": {"notes": ["The conductivity isn't settled, since in displacements as large as thermal motion's at 600 K the cubic forces are 31.2% of the harmonic ones, and we trust force constants of the lattice at rest only up to 30%. Its phonons' widths are on average 7.5% of their frequencies. The fitted force constants give no imaginary phonon.", "The solution itself came to 1.98 W/(m K), as a mean over directions. That and the figures below may be far off, and count as no values. In our tests, crystals that were too anharmonic mostly came out at 0.4 to 0.9 times their measured conductivities, but CuI at 4 times. The force constants were fitted to the forces in 78 randomly displaced supercells, with Born charges found by perturbation theory with r²SCAN.", "By direction, the solution came to 2.14 W/(m K) in the plane of a and b, and 1.66 along c.", "The heat capacity is 2.87 MJ/(m³ K). In displacements as large as classical thermal motion's, the cubic forces are 31% of the harmonic ones. The strongest bonds set that figure, which says little of a loosely held atom. Over all the modes, most of which carry little heat, the phonons' widths are on average 7.5% of their frequencies. Four-phonon collisions make 16% of the scattering of those that carry the heat.", "Half of the heat is carried by phonons below 54 cm⁻¹, and nine tenths below 137, in a spectrum that reaches 529. Half is carried by free paths of over 8.4 nm, in modes that hold 0.86% of the heat capacity. Half is carried by phonons that are faster than 2.8 km/s, and half by those that live longer than 3.1 ps. These medians follow whichever modes still carry the heat, so more scattering can raise them.", "By frequency, 45% of the heat is carried below 50 cm⁻¹, and from there, in steps of 25 cm⁻¹, the shares are 27, 11, 4, 3, 2, 1 and 1%, with 5% above 225. By branch, counted from the lowest at each wavevector, the first 6 carry 21, 24, 20, 8, 5 and 2%, and the other 48 together 19%.", "These are the 8 modes with the largest shares of the heat on this mesh of 405 wavevectors, each with its number of equivalent wavevectors, its frequency, speed and lifetime, and their joint share: branch 3 at q = (1/9, 0, 0), ×6, 45 cm⁻¹, 5.4 km/s, 7.4 ps, 7.3%; branch 1 at q = (1/9, 0, 1/5), ×12, 26 cm⁻¹, 2.8 km/s, 16 ps, 6.8%; branch 2 at q = (1/9, 0, 1/5), ×12, 29 cm⁻¹, 3.5 km/s, 8.6 ps, 5.9%; branch 3 at q = (1/9, 0, 1/5), ×12, 56 cm⁻¹, 5.1 km/s, 3.6 ps, 5.1%; branch 2 at q = (1/9, 0, 0), ×6, 29 cm⁻¹, 3.5 km/s, 10 ps, 4.3%; branch 2 at q = (1/9, 0, 2/5), ×12, 46 cm⁻¹, 3.7 km/s, 3.9 ps, 2.3%; branch 3 at q = (0, 0, 1/5), ×2, 30 cm⁻¹, 4.5 km/s, 10 ps, 1.9%; branch 2 at q = (2/9, 0, 1/5), ×12, 54 cm⁻¹, 3.6 km/s, 3.2 ps, 1.8%. The modes nearest Γ also stand for the longer waves that the mesh misses, so their shares, and those of the lowest frequencies, depend on the mesh. The four-phonon rates are sampled at random, so the lifetime and share of a mode that is scattered mostly that way can be far off.", "It would be 14% higher without four-phonon scattering, the same with one isotope of each element, and the same by relaxation times. Tunnelling between modes gives 30% of it, or 0.59 W/(m K), which is left out of the shares of the heat above. Our own correction for the longest sound waves, which phono3py's mesh samples poorly, gives 10% of the conductivity. In grains of 100 nm, whose walls scatter every phonon, it is 1.78 W/(m K), or 90% as much. That includes 0.59 W/(m K) of tunnelling, which was calculated again with the walls' scattering added to the modes' widths. Of the heat in those grains, tunnelling aside, half is carried below 56 cm⁻¹ and nine tenths below 156, and the lowest three branches carry 61%. With tunnelling, the conductivity within such a grain is 1.91 W/(m K) along a, 1.91 along b and 1.50 along c. Tunnelling isn't calculated again for the mean values without four-phonon scattering and with one isotope of each element, but is held at 0.59 W/(m K).", "By the fitted force constants, the lowest optical mode at Γ is 84 cm⁻¹, moving the atoms mostly perpendicular to c, with 56% of its kinetic energy on F, 34% on Zn and 10% on Mg; and the lowest mode of the waves that double the cell, at M, is 27 cm⁻¹, moving the atoms mostly perpendicular to c, with 46% of its kinetic energy on Sr, 33% on F and 16% on Zn. Under 40 cm⁻¹ the fit can be off by tens of cm⁻¹, and can hide a weak instability. A mode can be low because its atoms are heavy, so these shares needn't show which atom is held most loosely.", "At 600 K its phonons are strongly damped. Heat then also shifts their frequencies, which is left out, and can change the value by a third or more.", "A separate calculation of its harmonic spectrum, by frozen waves, found no imaginary mode at its own wavevectors."]}, "run_times": {"this_property": ["Drawing of randomly displaced supercells: 2 s on 4 vCPUs (AMD EPYC).", "r²SCAN single point, 42 runs: from 12 s (54 atoms, 3 k-points) to 26 s (90 atoms, 2 k-points) on 4 vCPUs (AMD EPYC), summing to 14 min.", "r²SCAN single point, 40 runs: from 7 s (72 atoms, 6 k-points) to 20 s (90 atoms, 2×2×2 k-mesh) on 16 vCPUs, summing to 8.3 min.", "r²SCAN DFPT permittivity and Born charges with their ground state (18 atoms, 48 k-points, further k-points of its own for the field's response): 14 s on 16 vCPUs (AMD EPYC).", "phono3py and FourPhonon, phonon Boltzmann transport with three-phonon scattering and randomly sampled four-phonon processes, after a fit of force constants to given forces (18 atoms, 405 three-phonon q-points): 3.1 min on 16 vCPUs (AMD EPYC).", "Together these used 4.0 vCPU-hours."]}}